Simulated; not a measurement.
{"formula": "Ni2TiTe3", "space_group": "P2_1/m", "property": "relaxed structure and formation energy", "method": {"name": "r²SCAN+rVV10", "program": "dft", "known_error": "On layered crystals in our tests, it missed measured formation enthalpies by 0.08 eV per atom and volumes by 1.9% on average. Its competing phases and elements may have used any of our builds. Put on one zero, their energies agreed within 0.13 meV per atom in nine of ten, but about one magnetic run in fifty ended in another state."}, "notes": ["A learned potential took the relaxation's first steps, and DFT finished it. No distortion of lower symmetry was looked for, except any that an order of spins or orbitals brings, so the crystal may be unstable against one.", "The values with spin–orbit coupling rest on a further run, with no atom moved and the spins started along c. All the others leave it out.", "The hull is built from a list of measured and predicted phases of these elements, in the same method. Most of those were relaxed by a learned potential and then loosely by DFT, which in a few left the potential's cell as it was.", "In our tests the cohesive energies of 22 transition metals missed by 0.4 eV per atom on average, and a compound carries its elements' errors in proportion.", "The states at the Fermi level are averaged over about 0.1 eV.", "A label such as Ni1 counts that element's sites, in the structure's order.", "Our list of phases has no other structure of this formula, so none was compared."], "caution": "Some of these results are doubtful; see the notes after them.", "structure": {"cell": {"a": 7.36, "b": 3.788, "c": 10.15, "beta": 106.9}, "sites": [["Ni", "2e", 0.0433, 0.25, 0.4335], ["Ni", "2e", 0.5931, 0.25, 0.0853], ["Ti", "2e", 0.1963, 0.25, 0.6995], ["Te", "2e", 0.5705, 0.25, 0.8336], ["Te", "2e", 0.7253, 0.25, 0.4951], ["Te", "2e", 0.9546, 0.25, 0.1699]], "relaxed_in": "r²SCAN+rVV10", "before_relaxation": {"source": "a calculated one from the Alexandria database", "space_group": "P2_1/m", "cell": {"a": 7.506, "b": 3.813, "c": 10.383, "beta": 108.4}, "sites": [["Ni", "2e", 0.0416, 0.25, 0.4344], ["Ni", "2e", 0.5909, 0.25, 0.0864], ["Ti", "2e", 0.1992, 0.25, 0.7], ["Te", "2e", 0.5733, 0.25, 0.8367], ["Te", "2e", 0.725, 0.25, 0.4914], ["Te", "2e", 0.9512, 0.25, 0.1737]]}}, "values": {"formation_energy_eV_per_atom": -0.514, "energy_above_hull_meV_per_atom": 3, "cohesive_energy_eV_per_atom": 4.22, "band_gap_eV": 0.0, "states_at_fermi_level_per_eV_per_atom": 0.65, "unenhanced_sommerfeld_coefficient_mJ_per_K2_per_mol_of_atoms": 1.52, "density_g_per_cm3": 6.72, "volume_Å3_per_atom": 22.56, "magnetic_order": "antiferromagnetic", "kind_of_order_is_decided_in_this_method": false, "net_moment_μB_per_formula_unit": 0.0, "formation_energy_with_spin_orbit_eV_per_atom": -0.508, "band_gap_with_spin_orbit_eV": 0.0, "states_at_fermi_level_with_spin_orbit_per_eV_per_atom": 0.66, "dimensions_of_bonding": 2, "is_polar": false, "nearest_neighbours_Å": {"Ni–Te": 2.51, "Ni–Ti": 2.61}, "neighbours": {"Ni1": "4 Te (2 at 2.51, 1 at 2.56 and 1 at 2.59 Å), 2 Ni at 2.51 Å and 3 Ti (1 at 2.61 and 2 at 2.67 Å) [NiTe₄ tetrahedron, angles 98 to 121°]", "Ni2": "4 Te (3 at 2.51 and 1 at 2.55 Å), 2 Ni at 2.66 Å and 2 Ti at 2.97 Å [NiTe₄ tetrahedron, angles 96 to 116°]", "Ti": "5 Ni (1 at 2.61, 2 at 2.67 and 2 at 2.97 Å) and 5 Te (1 at 2.69, 2 at 2.73 and 2 at 2.91 Å) [1 more Te at 3.48 Å]", "Te1": "3 Ni at 2.51 Å and 1 Ti at 2.69 Å", "Te2": "3 Ni (2 at 2.51 and 1 at 2.59 Å) and 2 Ti at 2.91 Å", "Te3": "2 Ni at 2.55 and 2.56 Å and 2 Ti at 2.73 Å"}, "shortest_distances_of_other_pairs_Å": {"Ti–Ti": 3.79}, "lowest_mixture_of_other_formulas": [{"formula": "NiTiTe2", "space_group": "Pmna", "share_of_atoms": 0.667, "formation_energy_eV_per_atom": -0.671, "structure_is_from": "OQMD"}, {"formula": "NiTe", "space_group": "R3m", "share_of_atoms": 0.333, "formation_energy_eV_per_atom": -0.208, "structure_is_by_analogy": true}], "energy_above_that_mixture_meV_per_atom": 3}, "notes_on_the_results": {"notes": ["Through its 4 Te, Ni1 shares edges with 2 Ni and 3 Ti, and corners with 3 Ni (Ni–Te–Ni 98 to 106°) and 2 Ti. Through its 4 Te, Ni2 shares edges with 2 Ni and 2 Ti, and corners with 3 Ni (Ni–Te–Ni 98 to 106°) and 1 Ti. Through its 5 Te, Ti shares edges with 5 Ni and 2 Ti, and corners with 3 Ni.", "The strongest bonds, judged by their lengths, form layers, and the shortest contact between those is Te–Te at 3.85 Å.", "The formation energy is relative to ferromagnetic fcc Ni, ω-Ti (lower in r²SCAN+rVV10 than its usual form) and trigonal Te.", "The relaxed crystal is itself among the listed phases, one from Alexandria.", "The magnetic order is undecided, since the lowest states are too close to rank with confidence. DFT often gives a metal weak moments that the real one lacks, so this one's may not be real."]}, "run_times": {"relaxation_and_ground_state": ["The learned potential PET-OMat, first guess at the structure, which DFT may not use (12 atoms): 7 s on 4 vCPUs (AMD EPYC).", "r²SCAN+rVV10 single point (12 atoms, 36 k-points, spin-polarised): 25 s on 4 vCPUs (AMD EPYC).", "r²SCAN+rVV10 single point, 11 runs (light settings): from 6 s (12 atoms, 120 k-points) to 68 s (24 atoms, 72 k-points, spin-polarised) on 16 vCPUs (AMD EPYC), summing to 4.3 min.", "r²SCAN+rVV10 relaxation, 4 runs (spin-polarised): from 48 s (12 atoms, 140 k-points, 7 steps) to 99 s (24 atoms, 168 k-points, 4 steps) on 16 vCPUs (AMD EPYC), summing to 4.6 min.", "r²SCAN+rVV10 single point with band energies (24 atoms, 168 k-points, bands at 138 k-points, spin-polarised): 2.5 min on 16 vCPUs (AMD EPYC).", "r²SCAN+rVV10 single point with density of states (24 atoms, 42 k-points, 336-point k-mesh for the density of states, spin-polarised): 68 s on 16 vCPUs (AMD EPYC).", "r²SCAN+rVV10+SOC single point with density of states (24 atoms, 42 k-points, 336-point k-mesh for the density of states): 3.8 min on 16 vCPUs (AMD EPYC).", "Together these used 4.4 vCPU-hours."]}}